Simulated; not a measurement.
{"formula": "CrRhPt14", "space_group": "P4/mmm", "property": "relaxed structure and formation energy", "method": {"name": "r²SCAN", "program": "dft", "known_error": "On magnetic metals in our tests, it missed measured formation enthalpies by 0.08 eV per atom and volumes by 2% on average. Its competing phases and elements may have used any of our builds. Put on one zero, their energies agreed within 0.13 meV per atom in nine of ten, but about one magnetic run in fifty ended in another state."}, "notes": ["A learned potential took the relaxation's first steps, and DFT finished it. No distortion of lower symmetry was looked for, except any that an order of spins or orbitals brings, so the crystal may be unstable against one.", "The values with spin–orbit coupling rest on a further run, with no atom moved and the spins started along c. All the others leave it out.", "The hull is built from a list of measured and predicted phases of these elements, in the same method. Most of those were relaxed by a learned potential and then loosely by DFT, which in a few left the potential's cell as it was.", "In our tests the cohesive energies of 22 transition metals missed by 0.4 eV per atom on average, and a compound carries its elements' errors in proportion.", "The states at the Fermi level are averaged over about 0.1 eV.", "A label such as Pt1 counts that element's sites, in the structure's order.", "The formation energy is relative to antiferromagnetic bcc Cr, fcc Rh and fcc Pt.", "Our list of phases has no other structure of this formula, so none was compared.", "r²SCAN puts the magnetic metals Cr, Fe and Co too low in energy beside many of their compounds, so one that has been made can seem unstable, most of all where that element is among its competing phases. In our tests, the formation energies of CoSb, Co₂P, Zr₂Co, HfCo₂, FeGe, FeSi and Cr₃Si lay about 0.1 to 0.2 eV per atom above measured ones, but those of Pt's alloys with Cr or Fe (CrPt₃, FePt, FePt₃ and Fe₃Pt) lay about as far below.", "The magnetic orders were compared without spin–orbit coupling, which is strong on Rh, and can change which is lowest.", "r²SCAN can give a metal moments that are too large, or that the real one lacks, and can choose the wrong order."], "structure": {"cell": {"a": 5.544, "c": 7.858}, "sites": [["Cr", "1a", 0, 0, 0], ["Rh", "1c", 0.5, 0.5, 0], ["Pt", "1b", 0, 0, 0.5], ["Pt", "1d", 0.5, 0.5, 0.5], ["Pt", "2e", 0, 0.5, 0.5], ["Pt", "2f", 0, 0.5, 0], ["Pt", "8r", 0.2489, 0.2489, 0.244]], "relaxed_in": "r²SCAN", "before_relaxation": {"source": "a calculated one from the Alexandria database", "space_group": "P4/mmm", "cell": {"a": 5.613, "c": 7.822}, "sites": [["Cr", "1a", 0, 0, 0], ["Rh", "1c", 0.5, 0.5, 0], ["Pt", "1b", 0, 0, 0.5], ["Pt", "1d", 0.5, 0.5, 0.5], ["Pt", "2e", 0, 0.5, 0.5], ["Pt", "2f", 0, 0.5, 0], ["Pt", "8r", 0.2482, 0.2482, 0.2439]]}}, "values": {"formation_energy_eV_per_atom": -0.096, "energy_above_hull_meV_per_atom": 6, "cohesive_energy_eV_per_atom": 5.62, "band_gap_eV": 0.0, "states_at_fermi_level_per_eV_per_atom": 1.39, "unenhanced_sommerfeld_coefficient_mJ_per_K2_per_mol_of_atoms": 3.27, "density_g_per_cm3": 19.85, "volume_Å3_per_atom": 15.09, "magnetic_order": "ferrimagnetic", "kind_of_order_is_decided_in_this_method": true, "net_moment_μB_per_formula_unit": 0.45, "formation_energy_with_spin_orbit_eV_per_atom": -0.09, "band_gap_with_spin_orbit_eV": 0.0, "states_at_fermi_level_with_spin_orbit_per_eV_per_atom": 1.41, "dimensions_of_bonding": 3, "is_polar": false, "nearest_neighbours_Å": {"Cr–Pt": 2.74, "Pt–Pt": 2.74, "Rh–Pt": 2.75}, "neighbours": {"Cr": "12 Pt (8 at 2.74 and 4 at 2.77 Å) [cuboctahedron]", "Rh": "12 Pt (8 at 2.75 and 4 at 2.77 Å) [cuboctahedron]", "Pt1, Pt2 and Pt3": "12 Pt at 2.77 to 2.81 Å [cuboctahedron]", "Pt4": "8 Pt at 2.74 Å, 2 Cr at 2.77 Å and 2 Rh at 2.77 Å [cuboctahedron]", "Pt5": "1 Cr at 2.74 Å, 10 Pt at 2.74 to 2.81 Å and 1 Rh at 2.75 Å [cuboctahedron]"}, "shortest_distances_of_other_pairs_Å": {"Cr–Rh": 3.92}, "lowest_mixture_of_other_formulas": [{"formula": "CrPt8", "space_group": "I4/mmm", "share_of_atoms": 0.562, "formation_energy_eV_per_atom": -0.17, "structure_is_by_analogy": true}, {"formula": "RhPt4", "space_group": "I4/m", "share_of_atoms": 0.312, "formation_energy_eV_per_atom": -0.02, "structure_is_from": "Alexandria"}, {"formula": "Pt", "share_of_atoms": 0.125}], "energy_above_that_mixture_meV_per_atom": 6}, "run_times": {"relaxation_and_ground_state": ["The learned potential PET-OMat, first guess at the structure, which DFT may not use (16 atoms): 12 s on 4 vCPUs (Intel Xeon).", "r²SCAN single point (16 atoms, 36 k-points, spin-polarised): 6.3 min on 4 vCPUs (Intel Xeon).", "r²SCAN single point (16 atoms, 245 k-points, spin-polarised, light settings): 3.9 min on 16 vCPUs (AMD EPYC).", "r²SCAN relaxation, 3 runs (spin-polarised): from 46 s (16 atoms, 150 k-points, 5 steps) to 3.6 min (32 atoms, 432 k-points, 4 steps) on 16 vCPUs (Intel Xeon), summing to 6.5 min.", "r²SCAN single point, 11 runs (spin-polarised): from 13 s (16 atoms, 245 k-points, light settings) to 2.9 min (64 atoms, 50 k-points, light settings) on 16 vCPUs, summing to 12 min.", "r²SCAN single point, 2 runs (16 atoms, spin-polarised, light settings): 60 s (192 k-points) and 2.7 min (200 k-points) on 4 vCPUs (Intel Xeon).", "r²SCAN single point with band energies (16 atoms, 864 k-points, bands at 100 k-points, spin-polarised): 73 s on 16 vCPUs (Intel Xeon).", "r²SCAN single point with density of states (16 atoms, 72 k-points, 576-point k-mesh for the density of states, spin-polarised): 18 s on 16 vCPUs (Intel Xeon).", "r²SCAN+SOC single point with density of states (16 atoms, 72 k-points, 576-point k-mesh for the density of states): 1.7 min on 16 vCPUs (Intel Xeon).", "Together these used 7.5 vCPU-hours."]}}